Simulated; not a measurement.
{"title": "A matched pair for the selective deposition of Ru: Ru(acac)₂(CO)₂, with no inhibitor, on Ru(0001) and on hydroxylated Si₃N₄", "precursor": "Ru(acac)₂(CO)₂ [bis(acetylacetonato)dicarbonylruthenium]", "co-reactant": "H₂ [hydrogen]", "series": ["Selective deposition: each precursor, with no inhibitor, on two surfaces. The first is bare Ru(0001), and the second is β-Si₃N₄(0001) with 6.0 OH and 6.0 NH per nm²", "Selective deposition: Ru(acac)₂(CO)₂ [bis(acetylacetonato)dicarbonylruthenium], with no inhibitor, on two surfaces. The first is bare Ru(0001), and the second is each member in turn"], "method": "Plane-wave PAW DFT, on periodic slabs. Learned potentials quenched any glass and proposed the poses and paths, and r²SCAN+rVV10 refined the lowest, so it gives the structures, bond lengths and charges. The other functionals' energies are single points on those structures, with hybrids only where the slab has a gap. A lower pose or path may exist, and only a few sorts of first reaction were searched.", "known_errors": "Such calculations failed our test of whether they predict a measured selectivity. A kinetic rule, which we fixed beforehand, turned their energies into a call of growth on one surface, on the other, or with no selectivity. It was right for 22 of 50 published cases (44%), where always saying “no selectivity” is right for 25. Of the 25 selective cases it got 6 and had 3 backwards, and it called 9 of the other 25 selective. Where all the functionals agreed it was right for 19 of 38. On 24 further cases it got 11, as does that same guess. This tests the slabs, the energies and that rule together, and says nothing of any one energy's accuracy. The simpler comparisons of rates that are given here weren't tested themselves, and neither they nor the methods' agreement should be read as a forecast of whether or where a film grows. Each surface is one small, ideal patch, which is taken to stay as it is. A rate is that of the most reactive site that was found, however scarce, so a face with few such sites can seem as reactive as one with many. Steps, grain boundaries, dirt, later reactions, the precursor's decomposition in the gas and the growth of nuclei are left out, so a ratio of first steps' rates isn't a film's selectivity. This method's transition states missed our check against measurements: r²SCAN+rVV10 put 18 of 19, mostly of small molecules on silicon and metals, lower against the gas than experiments do, and was off by 0.38 eV on average (76% of their mean size, or 3.7 decades in a rate at 250 °C), and rev-vdW-DF2 by 0.30 eV (59%). A second check judged r²SCAN+rVV10's mean errors by pass marks that we fixed beforehand. Its measurements are mostly of small molecules, and its desorptions mostly of weakly bound ones, near 200 K. The 55 free-energy barriers to desorption from metals were 22% off, mostly too high, which passes, but is no better than guessing one value for all (rev-vdW-DF2 was 30% off, mostly too low, and misses). Without Au and Ag r²SCAN+rVV10's error is 32%, which would miss. The 31 on bare oxides and graphite were 18% off, which passes (rev-vdW-DF2 was 29% off, and misses). The 20 prefactors of desorption were 1.5 decades off, mostly too high, which only just passes, but is no better than guessing one value for all. The 16 free-energy barriers to a first reaction on metals were 26% off, mostly too low, which misses (rev-vdW-DF2 was 26% off, mostly too low, and misses). The 14 free-energy barriers to a layer's decomposition on metals were 51% off, mostly too high, which misses, and is no better than guessing one value for all (rev-vdW-DF2 was 50% off, and misses). The worst was four times too high, in a perfect layer that left its fragments no free site, and 3 more layers gave no value. The 10 chances that a precursor reacts at a collision were 4.2 decades off, too high in 8, which misses, and is no better than guessing one value for all (rev-vdW-DF2 was 4.0 decades off, too high in 8, and misses). About half of those references are our estimates from the dose that saturates a face, whereas the calculation is for its best site. The 12 chances that H₂ or CH₄ reacts at a collision with a metal were 1.6 decades off, too high in 12, which passes (rev-vdW-DF2 was 1.0 decades off, too high in 10, and passes). The 43 full layers' densities were 27% off, which misses. On metals the outcome was right for 42 of 43 molecules that react on heating, and 18 of 27 that leave whole, which misses. Another 5 of its slowest cases hadn't ended. No rate was checked for a precursor of Mo, Ru or Hf, on a native oxide, or for any precursor on a layer. The hydroxylated Si₃N₄ slab isn't in its lowest form. The values here count from the slab as it was prepared, unless they say otherwise.", "definitions": "Energies are electronic ones, in eV, with no zero-point term. A binding energy, a top and a reaction energy count from the surface and the molecule apart, and are negative where they lie lower. A reaction's top is its highest saddle, or what stands in for one, and its products may lie higher still. Its barrier is that top above the whole molecule's bound state, as it's given. No barrier was searched between that state and the gas or a path's start, so the desorption barrier is taken as the binding's size. A reaction's values are those of the site where its path was followed, and its product may lie lower at another. A table of the fastest reaction's rates takes each method's own fastest at each temperature. A star marks what is bound to the surface, and ·H a molecule or ligand that has taken up a hydrogen.", "rates": {"about": "Rates are by transition-state theory, from each named method's energies on r²SCAN+rVV10's structures, with a value for each temperature. The spread is the range of the methods' logarithms. rev-vdW-DF2 and optB88-vdW are close kin, so their agreement shows little. Gases are ideal, with their translation, rigid rotation, symmetry number and spin. Calculated vibrations are r²SCAN+rVV10's harmonic ones, of the whole molecule and of the surface's light atoms that it engages. A small imaginary one counts as real, and any under 50 cm⁻¹ is raised to that. Estimated vibrations come from a rule of ours, which turns a gas's rigid motions into soft vibrations and is fitted to calculated ones, so their prefactors are only typical ones. On 919 calculated states, most of them outside that fit, it misses the free energy's thermal part by 12% on average (about 13-fold in a rate at 280 °C), and by far more with bulky ligands, so it's shifted to match a like calculated state where there is one. Every site is taken to cover 0.2 nm², to match the calculated one, to ignore its neighbours and to trap each molecule that strikes it while it's empty. Desorption follows from that by detailed balance. “At once” marks a constant over kT/h, about 10¹³ s⁻¹, where this theory fails and no spread is given. A reaction's rate is how fast an unreacted site is converted for good, if that were its only reaction. A product can fall back until its by-product leaves, or until a further step uses it up, which is assumed to take a second. Only the time that a site spends unreacted is counted, so a rate can exceed that step's. An H atom that splits off an arriving molecule on a metal is assumed not to return. The rate includes the wait for a molecule, so it can't exceed the collisions, and methods that all reach that limit may still differ on the barrier. Tunnelling, other conformers and a weakly bound molecule's free gliding are left out, so the spread isn't the whole error. These are single steps on an ideal face, and not rates of growth.", "celsius": [150, 250, 350], "pressures_Pa": {"precursor": 10, "co-reactant": 100}}, "surfaces": {"Ru(0001)": {"is": "bare Ru(0001)", "work_function_eV": {"r²SCAN+rVV10": 5.14}}, "hydroxylated Si₃N₄": {"is": "β-Si₃N₄(0001) with 6.0 OH and 6.0 NH per nm²", "note": "The crystal's own narrow channels run straight through the slab, to its held back. Its lowest empty level lies at its back.", "slab's_band_edges_from_the_vacuum_eV": {"r²SCAN+rVV10": {"highest_filled": -6.61, "lowest_empty": -1.92}, "HSE06-D3(BJ)": {"highest_filled": -7.25, "lowest_empty": -2.17}}}}, "precursor_on_the_clean_surfaces": {"Ru(0001)": {"cell": "1.57 nm², 100 atoms before the gas, 3×3 k-points and 540 eV", "doubts": ["Some of these results are doubtful; see the notes after them."], "whole_molecule": {"held_by": "5 bonds between its C and the face's Ru, 3 bonds between its Ru and the face's Ru and 4 bonds between its O and the face's Ru", "shortest_distances_Å": {"its C to the face's Ru": 2.04, "its Ru to the face's Ru": 2.56, "its O to the face's Ru": 2.09}, "its_most_stretched_bond": "Ru–O, by 116%", "bader_charge_of_the_bound_molecule_e": -1.45, "binding_energy_eV": {"r²SCAN+rVV10": -4.32, "rev-vdW-DF2": -3.51, "optB88-vdW": -3.38, "spread": "0.94 eV (22%)"}, "vibrations": "calculated", "desorption": {"log10_prefactor_per_second_at_250_C": 20.9, "log10_rate_constant_per_second": {"r²SCAN+rVV10": [-31.3, -21.3, -14.5], "rev-vdW-DF2": [-21.7, -13.5, -8.0], "optB88-vdW": [-20.1, -12.2, -6.9], "spread": [11.2, 9.1, 7.6]}}}, "fastest_reaction_by_r²SCAN+rVV10_at_250_C": {"equation": "Ru(acac)₂(CO)₂ → C₁₂H₁₃O₆Ru* + H*, by C–H scission", "doubts": ["Some of these results are doubtful; see the notes after them."], "sort": "scission of one of its C–H bonds", "lengths_at_its_top_Å": {"C–H, parting": 1.4}, "bader_charge_of_the_gas's_atoms_at_its_end_e": -1.39, "reaction_energy_eV": {"r²SCAN+rVV10": -4.4, "rev-vdW-DF2": -3.51, "optB88-vdW": -3.37, "spread": "1.03 eV (23%)"}, "vibrations": "calculated and estimated", "log10_prefactor_per_second_at_250_C": 12.0, "notes_on_the_results": {"doubts": ["By r²SCAN+rVV10 at 250 °C its H could return within a second, so its rate holds only if that H is carried off.", "Its reaction energy is that of a lower form of the product, to which no way was calculated."]}}, "other_reactions": [{"equation": "Ru(acac)₂(CO)₂ → Ru(acac)₂(CO)* + CO*", "doubts": ["Some of these results are doubtful; see the notes after them."], "r²SCAN+rVV10": {"reaction_energy_eV": -4.27}, "notes_on_the_results": {"doubts": ["At 250 °C its product mostly falls back.", "Its reaction energy is that of a lower form of the product, to which no way was calculated."]}}, {"equation": "Ru(acac)₂(CO)₂ → Ru(acac)(CO)₂* + acac*", "doubts": ["Some of these results are doubtful; see the notes after them."], "r²SCAN+rVV10": {"reaction_energy_eV": -4.32}, "notes_on_the_results": {"doubts": ["At 250 °C its product mostly falls back.", "One of its bonds parts where no saddle was located, so its saddle is that of another stage.", "On its path the molecule comes near its periodic image, so the values include that contact.", "Its reaction energy is that of a lower form of the product, to which no way was calculated."]}}], "notes_on_the_results": {"doubts": ["The bound molecule has a bond far longer than in the gas (Ru–O, by 116%), so it's only loosely called whole. Its binding, and the barriers that count from it, are those of a molecule that has already opened or partly come apart."]}}, "hydroxylated Si₃N₄": {"cell": "1.50 nm², 150 atoms before the gas, 1×1 k-points and 540 eV", "doubts": ["Some of these results are doubtful; see the notes after them."], "whole_molecule": {"held_by": "1 hydrogen bond between its O and the face's H", "shortest_distances_Å": {"its O to the face's H": 1.76}, "bader_charge_of_the_bound_molecule_e": 0.03, "binding_energy_eV": {"r²SCAN+rVV10": -0.91, "rev-vdW-DF2": -0.74, "optB88-vdW": -1.08, "HSE06-D3(BJ)": -0.94, "ωB97M-V": -0.97, "spread": "0.34 eV (37%)"}, "vibrations": "calculated", "desorption": {"log10_prefactor_per_second_at_250_C": 19.6, "log10_rate_constant_per_second": {"r²SCAN+rVV10": [10.0, 11.8, 13.1], "rev-vdW-DF2": [12.0, "at once", "at once"], "optB88-vdW": [8.0, 10.3, 11.7], "HSE06-D3(BJ)": [9.6, 11.5, 12.8], "ωB97M-V": [9.2, 11.2, 12.6], "spread": [4.0, null, null]}}}, "fastest_reaction_by_r²SCAN+rVV10_at_250_C": {"equation": "O–H* + Ru(acac)₂(CO)₂ → O–Ru(acac)(CO)₂* + Hacac", "doubts": ["Some of these results are doubtful; see the notes after them."], "sort": "exchange of its acac with the face's O–H", "lengths_at_its_top_Å": {"O–H, parting": 0.98, "H–O, forming": 1.79, "Ru–O, forming": 2.91}, "reaction_energy_with_the_by_product_in_the_gas_eV": {"r²SCAN+rVV10": 0.9, "rev-vdW-DF2": 0.86, "optB88-vdW": 0.68, "HSE06-D3(BJ)": 0.63, "ωB97M-V": 0.85, "spread": "0.27 eV (30%)"}, "the_same_with_the_product_settled_to_a_lower_form_which_the_rates_do_not_use_eV": {"r²SCAN+rVV10": 0.52, "rev-vdW-DF2": 0.56, "optB88-vdW": 0.41, "HSE06-D3(BJ)": 0.42, "ωB97M-V": 0.43, "spread": "0.15 eV (29%)"}, "desorption_barrier_of_the_by_product_eV": {"r²SCAN+rVV10": 1.65, "rev-vdW-DF2": 1.47, "optB88-vdW": 1.7, "HSE06-D3(BJ)": 1.47, "ωB97M-V": 1.7, "spread": "0.23 eV (14%)"}, "vibrations": "calculated", "log10_prefactor_per_second_at_250_C": 13.2, "notes_on_the_results": {"doubts": ["Its saddle is very loose, or another motion's."]}}, "other_reactions": [{"equation": "Ru(acac)₂(CO)₂ → Ru(acac)₂(CO)* + CO", "doubts": ["Some of these results are doubtful; see the notes after them."], "r²SCAN+rVV10": {"reaction_energy_with_the_by_product_in_the_gas_eV": 0.45}, "notes_on_the_results": {"doubts": ["Another proposed path, which might be lower, came to nothing in DFT.", "Its saddle is very loose, or another motion's."]}}], "notes_on_the_results": {"doubts": ["D3's coefficients for Ru switch near these structures, by a step of about 0.12 eV for each such atom, so HSE06-D3(BJ)'s values are less sure."]}}}, "co_reactant_on_the_clean_surface": {"Ru(0001)": {"cell": "1.01 nm², 64 atoms before the gas, 3×3 k-points and 510 eV", "doubts": ["Some of these results are doubtful; see the notes after them."], "whole_molecule": {"held_by": "2 bonds between its H and the face's Ru", "shortest_distances_Å": {"its H to the face's Ru": 1.7}, "its_most_stretched_bond": "H–H, by 28%", "bader_charge_of_the_bound_molecule_e": -0.07, "binding_energy_eV": {"r²SCAN+rVV10": -0.68, "rev-vdW-DF2": -0.51, "optB88-vdW": -0.43, "spread": "0.25 eV (37%)"}, "vibrations": "calculated", "desorption": {"log10_prefactor_per_second_at_250_C": 14.7, "log10_rate_constant_per_second": {"r²SCAN+rVV10": [7.1, 8.5, 9.5], "rev-vdW-DF2": [9.1, 10.2, 10.9], "optB88-vdW": [10.1, 11.0, 11.6], "spread": [3.0, 2.5, 2.1]}}}, "fastest_reaction_by_r²SCAN+rVV10_at_250_C": {"equation": "H₂ → H* + H*", "doubts": ["Some of these results are doubtful; see the notes after them."], "sort": "scission of its H–H bond", "lengths_at_its_top_Å": {"H–H, parting": 1.17}, "bader_charge_of_the_gas's_atoms_at_its_end_e": -0.56, "barrier_eV": {"r²SCAN+rVV10": 0.02, "rev-vdW-DF2": 0.03, "optB88-vdW": 0.04, "spread": "0.02 eV"}, "top_eV": {"r²SCAN+rVV10": -0.66, "rev-vdW-DF2": -0.48, "optB88-vdW": -0.38, "spread": "0.28 eV (42%)"}, "reaction_energy_eV": {"r²SCAN+rVV10": -1.38, "rev-vdW-DF2": -1.17, "optB88-vdW": -1.04, "spread": "0.34 eV (25%)"}, "vibrations": "calculated", "notes_on_the_results": {"doubts": ["By r²SCAN+rVV10 at 250 °C its H could return within a second, so its rate holds only if that H is carried off."]}}, "log10_rate_of_the_fastest_reaction_per_site_per_second": {"r²SCAN+rVV10": [6.3, 6.2, 6.2], "rev-vdW-DF2": [6.3, 6.2, 6.2], "optB88-vdW": [6.3, 6.2, 6.2], "spread": [0.0, 0.0, 0.0]}, "notes_on_the_results": {"doubts": ["The bound molecule has a bond far longer than in the gas (H–H, by 28%), so it's only loosely called whole."]}}}, "co_reactant_on_what_the_precursor_leaves_at_250_C": {"hydroxylated Si₃N₄": {"the_fragment": "It's the product of O–H* + Ru(acac)₂(CO)₂ → O–Ru(acac)(CO)₂* + Hacac. The fragment is taken as given. By r²SCAN+rVV10 at 250 °C and 10 Pa it forms at 10^-6.0 s⁻¹ for each site. That first reaction has doubts of its own. An atom that is called the face's may be the fragment's.", "cell": "1.50 nm², 168 atoms before the gas, 1×1 k-points and 540 eV", "whole_molecule": {"held_by": "2 bonds between its H and the face's Ru", "shortest_distances_Å": {"its H to the face's Ru": 1.74}, "its_most_stretched_bond": "H–H, by 14%", "bader_charge_of_the_bound_molecule_e": 0.06, "binding_energy_eV": {"r²SCAN+rVV10": -0.39, "rev-vdW-DF2": -0.33, "optB88-vdW": -0.33, "HSE06-D3(BJ)": -0.5, "ωB97M-V": -0.4, "spread": "0.17 eV (44%)"}, "vibrations": "calculated", "desorption": {"log10_prefactor_per_second_at_250_C": 15.5, "log10_rate_constant_per_second": {"r²SCAN+rVV10": [12.2, 12.8, "at once"], "rev-vdW-DF2": [12.9, "at once", "at once"], "optB88-vdW": ["at once", "at once", "at once"], "HSE06-D3(BJ)": [10.9, 11.8, 12.4], "ωB97M-V": [12.1, 12.8, "at once"]}}}, "fastest_reaction_by_r²SCAN+rVV10_at_250_C": {"equation": "Ru(acac)(CO)₂* + H₂ → RuH(CO)₂* + Hacac", "sort": "transfer of its hydrogen to the fragment's acac", "lengths_at_its_top_Å": {"H–H, parting": 1.09, "H–O, forming": 1.27, "Ru–H, forming": 1.68}, "barrier_eV": {"r²SCAN+rVV10": 0.81, "rev-vdW-DF2": 0.75, "optB88-vdW": 0.8, "HSE06-D3(BJ)": 0.77, "ωB97M-V": 0.92, "spread": "0.17 eV (21%)"}, "top_eV": {"r²SCAN+rVV10": 0.42, "rev-vdW-DF2": 0.42, "optB88-vdW": 0.47, "HSE06-D3(BJ)": 0.27, "ωB97M-V": 0.52, "spread": "0.25 eV (60%)"}, "reaction_energy_with_the_by_product_in_the_gas_eV": {"r²SCAN+rVV10": 0.76, "rev-vdW-DF2": 0.68, "optB88-vdW": 0.95, "HSE06-D3(BJ)": 0.33, "ωB97M-V": 0.72, "spread": "0.62 eV (82%)"}, "desorption_barrier_of_the_by_product_eV": {"r²SCAN+rVV10": 1.32, "rev-vdW-DF2": 1.23, "optB88-vdW": 1.45, "HSE06-D3(BJ)": 1.2, "ωB97M-V": 1.28, "spread": "0.25 eV (19%)"}, "vibrations": "calculated", "log10_prefactor_per_second_at_250_C": 12.7}, "log10_rate_of_the_fastest_reaction_per_site_per_second": {"r²SCAN+rVV10": [-2.2, -1.1, -0.4], "rev-vdW-DF2": [-2.2, -1.1, -0.4], "optB88-vdW": [-3.1, -1.7, -0.9], "HSE06-D3(BJ)": [-0.4, 0.3, 0.8], "ωB97M-V": [-3.4, -2.1, -1.3], "spread": [3.0, 2.4, 2.1]}}}, "comparison": {"about": "These are calculated steps on ideal slabs, and no forecast of whether or where a film grows, even where the methods agree. A rule that we built on such steps called 22 of 50 published cases of selective deposition rightly (44%), where always saying “no selectivity” gets 25. What follows comes from the same states as the rates above. The precursor's uptake is how often an empty site gains it for at least a second. Where the bound molecule stays that long, every collision is assumed to count, less any that a calculated saddle before that state turns back. Otherwise it's the collisions times the chance of its likeliest reaction that leaves its central atom there. It has a range where a product can fall back or carry that atom off, or where the whole molecule, if it ignored its neighbours, would fill most sites but leaves within a second, as the further step that uses that state up takes a second or no time. Where r²SCAN+rVV10 has a by-product leave within that second, its calculated exit is the further step, and gives no range.", "log10_of_the_precursor's_uptake_on_Ru(0001)_over_that_on_hydroxylated Si₃N₄": {"r²SCAN+rVV10": [11.5, 10.1, 9.5], "rev-vdW-DF2": [12.4, 11.3, 10.5], "optB88-vdW": [8.8, 7.8, 7.5], "spread": [3.6, 3.5, 3.0]}, "at_250_C": "By r²SCAN+rVV10, on Ru(0001) the precursor binds by 4.3 eV and stays, and is assumed to be taken up at every collision, which is an upper limit, as any barrier on its way in is left out. On Ru(0001) its bound state already has a bond far longer than in the gas, and so is partly reacted. On hydroxylated Si₃N₄ the precursor is taken up by reacting (O–H* + Ru(acac)₂(CO)₂ → O–Ru(acac)(CO)₂* + Hacac), at about 10^-6 s⁻¹. On hydroxylated Si₃N₄ that reaction may have an easier way than the one that is given, so the rate may be too low. Its calculated uptake is at least tenfold faster on Ru(0001) by all 3 methods."}}